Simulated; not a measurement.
{"material": "amorphous SiO₂/largely crystalline HfO₂ with an oxide layer of 75% Mg and 25% Y", "family": "dipole layers between amorphous silica and largely crystalline hafnia", "design": {"dopant": "Mg", "codopant": "Y", "share": 25}, "added_cations_1e14_per_cm2": {"Mg": 5.44, "Y": 1.81}, "method": "Learned potentials made this structure. NEP89 quenched the two films, and PET-MAD relaxed them, and then, with every mass set to 25 u, melted the middle of the stack at 5000 K, held it at 3200 K for 4.5 ps, cooled it to 1400 K in 9 ps and then to 100 K, and relaxed it. r²SCAN at 500 eV (PAW, Γ point, dipole correction) then relaxed it for up to 12 steps, towards 0.12 eV/Å. Atoms tagged 0 stayed where the potentials put them, and those tagged 2 moved as one body. The undoped stacks' and crystalline oxides' values were calculated beforehand in the DFT code, with the same PAW files. A threshold shift is the vacuum step of a blank, which is the same stack with a layer of HfO₂, less this stack's.", "check_against_measurements": "This method missed its check: for six elements, differences between mean shifts were 0.32 V off, where 0.25 was allowed and predicting no change gives 0.44. That supports a large change's direction, and not its size. The other quantities are unchecked. Measured with Y alone, in other stacks: −0.14 V for 0.1 nm of its oxide, and −0.22 V for 0.7 nm (Zheng et al., IEEE Transactions on Electron Devices, 2022).", "limits": "There is no silicon channel, gate metal or fixed charge, and the layer was put at the interface by hand. The potentials have no explicit long-range electrostatics. PET-MAD's energies favour large dipoles more than r²SCAN's do, so it probably exaggerates differences between layers. The slab's free faces can set its gap. The melt's height is fixed by an assumed volume for each oxide, which the added thickness mostly repeats.", "note": "This is one small glass. Its step scatters from glass to glass by 0.6 to 1.2 V, depending on the layer, so only the mean of many is a prediction. A state's shares are as the DFT code divides it among the atoms, and another division would give other shares.", "zero_of_the_shifts": "The blank only adds HfO₂ to HfO₂, which should shift nothing, yet its vacuum step lies 0.26 ± 0.05 V from that of the stack with no layer, for an unknown cause. So the zero of these shifts is unsure by about that much, and those from the blank were mostly more negative than the measured ones.", "threshold_shift_of_all_cells_V": {"mean": -0.3, "standard_error": 0.068, "cells": 128, "mean_from_the_stack_with_no_layer": -0.035}, "r2SCAN": {"vacuum_step_hafnia_less_silica_eV": -1.286, "slab_gap_eV": 3.736, "highest_filled_state_shares": {"Si": 0.01, "O": 0.95, "Hf": 0.03, "Y": 0.0, "Mg": 0.02}, "lowest_empty_state_shares": {"Si": 0.0, "O": 0.39, "Hf": 0.61, "Y": 0.0, "Mg": 0.0}, "threshold_shift_V": -0.492, "largest_force_left_eV_per_angstrom": 0.03, "dopants": {"Mg": {"effective_coordination_number": 4.32, "oxygen_bond_angstrom": 2.056, "share_of_its_oxygens_on_Si": 0.48, "share_of_its_oxygens_on_Hf": 0.67}, "Y": {"effective_coordination_number": 6.1, "oxygen_bond_angstrom": 2.295, "share_of_its_oxygens_on_Si": 0.46, "share_of_its_oxygens_on_Hf": 0.69}}, "Si_O_Si_bridges": 41, "oxygens_on_one_Si": 13, "O_O_bonds": 0}, "structure_from_the_learned_potentials": {"cell_angstrom": [10.5, 10.5, 28.0], "elements": "Si O O Si O O O O O O O O O O Si O O O O Si O Si O Si O O O Si O O Si O Si Si O O O O O Si O O Si Si Si Si Si O O O O O O Si Si O O O Si Si Si Si O O O O O O Si Si O O O O O Hf O O Hf Hf O O O Hf Hf O Hf O Hf O O Hf O O O O O O O O O O Hf Hf O Hf O Hf Hf Hf O O Hf O O O O O O O O Hf O O O O O O Hf O O Hf O Hf Hf O Hf O Hf Hf Hf O O O Y Mg O O Mg Mg O Y O Mg Mg O O O O O Mg", "tags": "01100000110010110111111101010010011001101110101111100110110000110000011012222112121222122211122222122121112111112111221112112121122211112221212211111111111111111", "positions_angstrom": [[5.218, 5.362, 7.987], [1.296, 6.301, 11.624], [8.027, 3.77, 9.369], [4.324, 3.213, 6.098], [1.137, 1.319, 5.914], [6.629, 0.207, 6.116], [0.399, 10.289, 8.068], [4.559, 6.758, 7.428], [1.73, 5.451, 9.092], [2.27, 3.08, 10.385], [2.836, 3.386, 5.456], [2.194, 7.564, 6.644], [0.998, 8.114, 9.759], [7.838, 1.337, 8.233], [1.549, 3.787, 9.134], [9.672, 6.155, 10.0], [4.456, 1.588, 6.226], [9.02, 8.792, 9.766], [4.627, 6.837, 11.594], [9.315, 1.7, 12.148], [5.44, 5.64, 9.529], [4.56, 9.641, 9.457], [4.037, 10.24, 10.895], [6.602, 2.087, 12.238], [0.028, 6.51, 5.495], [2.715, 8.851, 12.83], [10.154, 7.907, 7.649], [1.009, 6.518, 10.123], [5.563, 3.87, 5.222], [4.366, 4.037, 7.52], [1.712, 2.568, 11.828], [4.326, 9.26, 6.275], [7.028, 4.199, 5.924], [9.298, 4.705, 9.054], [9.156, 7.962, 12.254], [3.38, 8.829, 8.64], [7.637, 2.713, 6.132], [5.654, 8.462, 9.742], [5.58, 3.155, 12.902], [1.472, 2.885, 6.192], [2.324, 6.029, 14.096], [7.292, 6.862, 10.774], [5.69, 6.98, 10.443], [0.607, 7.782, 6.325], [1.372, 4.702, 14.01], [0.201, 0.11, 6.446], [8.746, 7.508, 10.773], [8.098, 2.699, 12.571], [0.125, 2.631, 12.031], [6.536, 0.602, 12.82], [3.869, 0.536, 13.764], [1.792, 2.91, 7.784], [9.182, 0.542, 6.135], [5.576, 4.017, 14.294], [7.828, 2.121, 9.666], [9.522, 5.233, 7.545], [6.479, 2.084, 10.576], [2.242, 3.59, 12.989], [10.381, 8.952, 8.881], [7.81, 1.194, 6.632], [5.103, 0.162, 6.668], [3.623, 8.076, 7.214], [10.47, 3.688, 9.439], [8.96, 1.343, 10.562], [5.194, 0.178, 8.276], [0.514, 9.245, 5.611], [6.644, 5.122, 7.219], [0.252, 3.848, 5.719], [9.777, 5.136, 5.958], [3.256, 10.358, 12.394], [2.11, 1.016, 12.073], [8.309, 4.967, 5.236], [5.766, 2.116, 17.094], [5.75, 8.464, 20.954], [5.751, 5.745, 20.769], [2.253, 7.0, 22.351], [2.252, 5.746, 20.769], [4.372, 3.305, 15.186], [9.418, 5.89, 18.597], [5.748, 1.744, 22.343], [7.488, 9.873, 18.963], [3.998, 0.451, 22.707], [4.08, 9.826, 19.098], [7.499, 9.582, 21.24], [0.5, 4.337, 21.257], [2.247, 3.22, 20.961], [4.14, 8.616, 17.313], [7.496, 2.892, 22.777], [9.247, 1.744, 22.345], [9.25, 3.223, 20.964], [2.323, 4.459, 17.198], [0.58, 3.248, 17.072], [7.668, 7.068, 15.588], [7.499, 8.146, 22.773], [2.243, 0.496, 20.756], [9.254, 5.751, 20.775], [9.246, 0.498, 20.756], [2.252, 8.466, 20.953], [9.329, 10.04, 16.957], [0.497, 2.891, 22.778], [5.748, 0.494, 20.755], [5.211, 5.586, 14.079], [4.0, 4.334, 21.249], [5.832, 0.72, 18.586], [9.349, 2.089, 16.628], [5.592, 5.938, 18.723], [4.001, 8.148, 22.772], [2.268, 5.691, 18.711], [4.058, 3.215, 17.304], [2.29, 0.634, 18.547], [5.624, 9.959, 16.881], [8.987, 7.668, 17.883], [5.75, 6.998, 22.352], [5.714, 8.564, 13.463], [3.762, 7.028, 18.558], [7.618, 1.928, 18.826], [7.496, 0.45, 22.712], [4.003, 5.703, 22.724], [0.819, 6.942, 18.238], [10.38, 5.398, 13.89], [2.425, 1.883, 16.755], [4.001, 9.583, 21.236], [7.528, 4.999, 18.969], [0.467, 4.524, 19.099], [7.501, 5.703, 22.73], [4.22, 7.674, 15.585], [9.251, 8.469, 20.962], [0.457, 9.846, 19.095], [9.245, 0.762, 18.606], [5.75, 3.219, 20.958], [0.508, 5.704, 22.733], [2.246, 1.744, 22.344], [9.472, 4.77, 16.895], [7.564, 8.719, 16.75], [4.198, 7.33, 13.47], [0.264, 8.279, 15.362], [0.501, 9.585, 21.238], [0.495, 0.45, 22.713], [9.253, 7.001, 22.358], [0.348, 8.643, 17.248], [7.499, 4.337, 21.255], [0.568, 1.841, 18.595], [3.998, 2.892, 22.773], [0.505, 8.147, 22.771], [0.722, 7.552, 13.39], [5.616, 10.303, 14.453], [4.053, 4.512, 19.153], [9.417, 0.48, 13.205], [5.837, 6.404, 15.755], [2.866, 2.166, 14.632], [7.556, 9.897, 15.072], [7.505, 3.419, 17.15], [3.96, 1.818, 18.824], [8.73, 5.483, 15.007], [9.096, 0.6, 15.213], [1.15, 3.485, 15.115], [6.061, 7.537, 17.652], [2.274, 9.531, 17.196], [7.081, 4.092, 15.007], [5.513, 4.855, 17.08], [7.704, 9.425, 13.133]]}, "structure_after_r2SCAN": {"cell_angstrom": [10.5, 10.5, 28.0], "elements": "Si O O Si O O O O O O O O O O Si O O O O Si O Si O Si O O O Si O O Si O Si Si O O O O O Si O O Si Si Si Si Si O O O O O O Si Si O O O Si Si Si Si O O O O O O Si Si O O O O O Hf O O Hf Hf O O O Hf Hf O Hf O Hf O O Hf O O O O O O O O O O Hf Hf O Hf O Hf Hf Hf O O Hf O O O O O O O O Hf O O O O O O Hf O O Hf O Hf Hf O Hf O Hf Hf Hf O O O Y Mg O O Mg Mg O Y O Mg Mg O O O O O Mg", "tags": "01100000110010110111111101010010011001101110101111100110110000110000011012222112121222122211122222122121112111112111221112112121122211112221212211111111111111111", "positions_angstrom": [[5.218, 5.362, 7.987], [1.558, 6.285, 11.487], [8.152, 3.764, 9.364], [4.324, 3.213, 6.098], [1.137, 1.319, 5.914], [6.629, 0.207, 6.116], [0.399, 10.289, 8.068], [4.559, 6.758, 7.428], [1.812, 5.516, 8.942], [2.523, 3.16, 10.248], [2.836, 3.386, 5.456], [2.194, 7.564, 6.644], [1.026, 8.151, 9.746], [7.838, 1.337, 8.233], [1.666, 3.855, 9.086], [9.782, 6.176, 9.982], [4.456, 1.588, 6.226], [9.037, 8.806, 9.777], [4.762, 6.952, 11.539], [9.686, 1.723, 11.989], [5.502, 5.617, 9.522], [4.644, 9.592, 9.407], [4.299, 10.209, 10.872], [6.96, 2.101, 12.209], [0.028, 6.51, 5.495], [3.026, 8.938, 12.835], [10.154, 7.907, 7.649], [1.126, 6.544, 10.032], [5.563, 3.87, 5.222], [4.366, 4.037, 7.52], [2.071, 2.651, 11.723], [4.326, 9.26, 6.275], [7.028, 4.199, 5.924], [9.4, 4.721, 9.062], [9.37, 7.918, 12.21], [3.38, 8.829, 8.64], [7.637, 2.713, 6.132], [5.757, 8.404, 9.566], [5.985, 3.251, 12.778], [1.472, 2.885, 6.192], [2.751, 6.139, 13.938], [7.398, 6.852, 10.757], [5.81, 6.982, 10.373], [0.607, 7.782, 6.325], [1.828, 4.795, 13.842], [0.201, 0.11, 6.446], [8.854, 7.488, 10.76], [8.474, 2.709, 12.444], [0.489, 2.671, 11.946], [6.918, 0.654, 12.861], [4.274, 0.594, 13.706], [1.792, 2.91, 7.784], [9.182, 0.542, 6.135], [6.058, 4.136, 14.142], [8.017, 2.114, 9.634], [9.522, 5.233, 7.545], [6.722, 1.993, 10.584], [2.659, 3.726, 12.792], [10.381, 8.952, 8.881], [7.81, 1.194, 6.632], [5.103, 0.162, 6.668], [3.623, 8.076, 7.214], [10.609, 3.775, 9.492], [9.273, 1.392, 10.413], [5.194, 0.178, 8.276], [0.514, 9.245, 5.611], [6.644, 5.122, 7.219], [0.252, 3.848, 5.719], [9.777, 5.136, 5.958], [3.597, 10.418, 12.377], [2.51, 1.124, 12.03], [8.309, 4.967, 5.236], [6.345, 2.189, 16.868], [6.372, 8.543, 20.731], [6.374, 5.824, 20.547], [2.876, 7.079, 22.128], [2.875, 5.825, 20.547], [4.868, 3.418, 15.034], [10.026, 5.963, 18.376], [6.37, 1.823, 22.12], [8.077, 9.938, 18.718], [4.621, 0.53, 22.485], [4.681, 9.916, 18.909], [8.122, 9.661, 21.017], [1.123, 4.416, 21.034], [2.87, 3.298, 20.738], [4.702, 8.677, 17.193], [8.119, 2.971, 22.554], [9.869, 1.824, 22.123], [9.872, 3.302, 20.742], [2.922, 4.543, 16.988], [1.152, 3.344, 16.906], [8.229, 7.146, 15.415], [8.121, 8.225, 22.551], [2.866, 0.575, 20.534], [9.876, 5.83, 20.553], [9.869, 0.576, 20.534], [2.874, 8.546, 20.73], [9.941, 10.122, 16.764], [1.12, 2.97, 22.556], [6.371, 0.573, 20.533], [5.688, 5.695, 13.915], [4.622, 4.413, 21.027], [6.414, 0.803, 18.364], [9.936, 2.163, 16.432], [6.209, 6.008, 18.512], [4.624, 8.227, 22.549], [2.881, 5.778, 18.493], [4.641, 3.308, 17.123], [2.874, 0.722, 18.339], [6.133, 10.039, 16.662], [9.602, 7.753, 17.712], [6.373, 7.077, 22.13], [6.092, 8.623, 13.459], [4.384, 7.106, 18.451], [8.204, 1.996, 18.606], [8.119, 0.529, 22.49], [4.626, 5.782, 22.502], [1.434, 6.999, 17.969], [10.835, 5.463, 13.745], [2.984, 1.973, 16.581], [4.623, 9.662, 21.013], [8.14, 5.062, 18.752], [1.081, 4.603, 18.872], [8.123, 5.782, 22.507], [4.664, 7.643, 15.536], [9.873, 8.548, 20.739], [1.067, 9.925, 18.881], [9.846, 0.847, 18.391], [6.373, 3.298, 20.735], [1.13, 5.783, 22.51], [2.869, 1.823, 22.121], [10.039, 4.846, 16.689], [8.163, 8.788, 16.607], [4.538, 7.408, 13.447], [0.761, 8.39, 15.163], [1.124, 9.664, 21.015], [1.118, 0.529, 22.49], [9.875, 7.08, 22.135], [0.952, 8.724, 17.044], [8.122, 4.416, 21.032], [1.153, 1.928, 18.417], [4.62, 2.971, 22.551], [1.127, 8.226, 22.549], [1.071, 7.628, 13.202], [6.042, 10.375, 14.477], [4.667, 4.582, 18.933], [9.837, 0.478, 13.002], [6.388, 6.528, 15.557], [3.36, 2.27, 14.494], [8.092, 9.964, 14.968], [8.088, 3.483, 16.933], [4.557, 1.895, 18.623], [9.208, 5.541, 14.812], [9.649, 0.638, 15.014], [1.677, 3.573, 14.948], [6.647, 7.63, 17.472], [2.866, 9.621, 17.004], [7.582, 4.185, 14.803], [6.111, 4.941, 16.872], [8.044, 9.419, 13.073]]}, "run_times": ["melt and quench of 2 cells with the learned potential PET-MAD, 64 runs (161 atoms): 2,203 to 5,291 s each on 4 vCPUs (AMD EPYC, Intel Xeon).", "r²SCAN relaxation, 128 runs (161 atoms): 107 to 1,640 s each on 16 vCPUs (AMD EPYC, Intel Xeon).", "HSE06 single point, 4 runs (161 atoms): 355 to 599 s each on 16 vCPUs (AMD EPYC)."]}